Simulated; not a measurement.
{"formula": "BaPdZn2Ga", "space_group": "Imm2", "property": "plasma frequency and Fermi velocity", "method": {"name": "r²SCAN", "program": "The DFT code and BoltzTraP2 26.3.1", "known_error": "In our tests on 28 metals, its plasma frequencies missed the measured ones by 13% in the median and were mostly too high, most of all in the magnets Fe and FeSn, at 1.7 and 2.6 times the measured."}, "notes": ["BoltzTraP2 interpolated the bands from 724 irreducible k-points. The sums over the Fermi surface are at 300 K, without spin–orbit coupling. The plasma frequency is Drude's, unscreened. All electrons are taken to have one mean free path λ, which isn't calculated. Correlations that make electrons heavier are left out."], "structure": {"cell": {"a": 4.535, "b": 4.524, "c": 10.584}, "sites": [["Ba", "2a", 0, 0, 0], ["Pd", "2b", 0, 0.5, 0.2472], ["Zn", "2a", 0, 0, 0.3642], ["Zn", "2b", 0, 0.5, 0.7489], ["Ga", "2a", 0, 0, 0.6369]], "relaxed_in": "r²SCAN", "starting_structure": "a calculated one from the Alexandria database"}, "values": {"plasma_frequency_eV": 4.83, "rms_fermi_velocity_1e5_m_per_s": 6.87, "resistivity_times_mean_free_path_1e-16_ohm_m2": 15.0, "lowest_plasma_frequency_eV": 4.1, "highest_plasma_frequency_eV": 5.18, "resistivity_times_mean_free_path_along_best_axis_1e-16_ohm_m2": 12.6, "resistivity_times_mean_free_path_along_worst_axis_1e-16_ohm_m2": 23.1}, "ground_state": {"method": "r²SCAN", "program": "dft", "energy_above_hull_meV_per_atom": 70, "magnetic_order": "none"}, "notes_on_the_results": {"notes": ["The plasma frequency is 5.18 eV along a, 5.14 along b and 4.10 along c, with a root mean square of 4.83. On their own k-mesh, these sums have 0.41 states per eV and atom at the Fermi level.", "The resistivity times λ is 12.6 × 10⁻¹⁶ Ω m² along b, 13.0 along a and 23.1 along c, with a harmonic mean of 15.0."]}, "run_times": {"this_property": ["r²SCAN single point with band energies, 4 runs (5 atoms, 432 k-points): from 21 s (bands at 308 k-points) to 38 s (bands at 320 k-points) on 4 vCPUs (AMD EPYC), summing to 1.9 min.", "r²SCAN single point with band energies (5 atoms, 432 k-points, bands at 724 k-points): 17 s on 16 vCPUs (AMD EPYC).", "BoltzTraP2, band interpolation and Boltzmann transport, 3 runs (5 atoms, 4 bands): from 9 s (110 irreducible k-points) to 9 s (724 irreducible k-points) on 4 vCPUs (Intel Xeon), summing to 27 s.", "Together these used 14 vCPU-minutes."]}}